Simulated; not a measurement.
{"formula": "Y5SnGe2", "space_group": "I4/mcm", "property": "relaxed structure and formation energy", "method": {"name": "r²SCAN", "program": "dft", "known_error": "On alloys and other crystals with few anions or none in our tests, it missed measured formation enthalpies by 0.05 eV per atom and volumes by 1.5% on average. Its competing phases and elements may have used any of our builds. Put on one zero, their energies agreed within 0.13 meV per atom in nine of ten, but about one magnetic run in fifty ended in another state."}, "notes": ["A learned potential took the relaxation's first steps, and DFT finished it. No distortion of lower symmetry was looked for, except any that an order of spins or orbitals brings, so the crystal may be unstable against one.", "The values with spin–orbit coupling rest on a further run, with no atom moved and the spins started along c. All the others leave it out.", "The hull is built from a list of measured and predicted phases of these elements, in the same method. Most of those were relaxed by a learned potential and then loosely by DFT, which in a few left the potential's cell as it was.", "In our tests the cohesive energies of 22 transition metals missed by 0.4 eV per atom on average, and a compound carries its elements' errors in proportion.", "The states at the Fermi level are averaged over about 0.1 eV.", "A label such as Y1 counts that element's sites, in the structure's order.", "The formation energy is relative to hcp Y (ferromagnetic in r²SCAN, unlike the real metal; the moments lower that metal by about 40 meV per Y atom), grey Sn and diamond Ge.", "Our list of phases has no other structure of this formula, so none was compared.", "r²SCAN puts grey tin, the reference for Sn, about 0.1 eV per atom too far below white tin, the metal (against the real difference in Mehl et al., arXiv:2010.07168). So a metal's formation energy can be about 0.1 eV too high for each Sn atom, as our fit to measured intermetallics also finds, with a wide scatter. That changes its energy above the hull only where elemental Sn is a competing phase."], "caution": "Some of these results are doubtful; see the notes after them.", "values": {"formation_energy_eV_per_atom": -0.876, "energy_above_hull_meV_per_atom": 31, "cohesive_energy_eV_per_atom": 4.83, "band_gap_eV": 0.0, "states_at_fermi_level_per_eV_per_atom": 0.65, "unenhanced_sommerfeld_coefficient_mJ_per_K2_per_mol_of_atoms": 1.54, "density_g_per_cm3": 5.56, "volume_Å3_per_atom": 26.46, "magnetic_order": "ferromagnetic", "kind_of_order_is_decided_in_this_method": false, "net_moment_μB_per_formula_unit": 0.85, "formation_energy_with_spin_orbit_eV_per_atom": -0.877, "band_gap_with_spin_orbit_eV": 0.0, "states_at_fermi_level_with_spin_orbit_per_eV_per_atom": 0.65, "dimensions_of_bonding": 3, "is_polar": false, "nearest_neighbours_Å": {"Y–Ge": 2.9, "Y–Sn": 3.33}, "neighbours": {"Y1": "4 Ge at 3.01 Å, 2 Sn at 3.39 Å and 8 Y at 3.55 Å", "Y2": "3 Ge (1 at 2.90 and 2 at 3.08 Å), 2 Sn at 3.33 Å and 4 Y (1 at 3.48, 2 at 3.55 and 1 at 3.63 Å)", "Sn": "10 Y (8 at 3.33 and 2 at 3.39 Å)", "Ge": "8 Y (2 at 2.90, 2 at 3.01 and 4 at 3.08 Å)"}, "shortest_distances_of_other_pairs_Å": {"Ge–Ge": 3.34}, "lowest_mixture_of_other_formulas": [{"formula": "Y5Ge3", "space_group": "P6_3/mcm", "share_of_atoms": 0.667, "formation_energy_eV_per_atom": -0.927, "structure_is_from": "the Materials Project"}, {"formula": "Y5Sn3", "space_group": "P6_3/mcm", "share_of_atoms": 0.333, "formation_energy_eV_per_atom": -0.866, "structure_is_from": "the Materials Project"}], "energy_above_that_mixture_meV_per_atom": 31}, "structure": {"cell": {"a": 7.9, "c": 13.57}, "sites": [["Y", "4c", 0, 0, 0], ["Y", "16l", 0.1559, 0.6559, 0.1411], ["Sn", "4a", 0, 0, 0.25], ["Ge", "8h", 0.3505, 0.8505, 0]], "relaxed_in": "r²SCAN", "before_relaxation": {"source": "a calculated one from the Alexandria database", "space_group": "I4/mcm", "cell": {"a": 7.896, "c": 13.587}, "sites": [["Y", "4c", 0, 0, 0], ["Y", "16l", 0.1571, 0.6571, 0.1417], ["Sn", "4a", 0, 0, 0.25], ["Ge", "8h", 0.3537, 0.8537, 0]]}}, "notes_on_the_results": {"notes": ["The magnetic order is undecided, since the lowest states are too close to rank with confidence. DFT often gives a metal weak moments that the real one lacks, so this one's may not be real."]}, "run_times": {"relaxation_and_ground_state": ["The learned potential PET-MAD, first guess at the structure, which DFT may not use (16 atoms): 12 s on 4 vCPUs (Intel Xeon).", "r²SCAN single point, 2 runs (16 atoms): 15 s (5×5×5 k-mesh, light settings) and 37 s (3×3×3 k-mesh, spin-polarised) on 4 vCPUs (Intel Xeon).", "r²SCAN single point, 68 runs: from 8 s (16 atoms, 245 k-points) to 3.0 min (16 atoms, 5×5×5 k-mesh, spin-polarised, light settings) on 16 vCPUs, summing to 62 min.", "r²SCAN relaxation, 4 runs (16 atoms, 5×5×5 k-mesh): from 9 s (4 steps) to 33 s (spin-polarised, 4 steps) on 16 vCPUs, summing to 90 s.", "r²SCAN single point with band energies (16 atoms, 245 k-points, bands at 70 k-points, spin-polarised): 33 s on 16 vCPUs (AMD EPYC).", "r²SCAN single point with density of states (16 atoms, 75 k-points, 600-point k-mesh for the density of states, spin-polarised): 26 s on 16 vCPUs (AMD EPYC).", "r²SCAN+SOC single point with density of states (16 atoms, 75 k-points, 600-point k-mesh for the density of states): 93 s on 16 vCPUs (AMD EPYC).", "Together these used 18 vCPU-hours."]}}